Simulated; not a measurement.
{"formula": "Fe2BP3O12", "space_group": "P6_3/m", "property": "lattice thermal conductivity", "of": {"temperature_K": 600}, "method": {"name": "the phonons' Boltzmann equation with three-phonon, four-phonon and isotope scattering but none by spins, and wave-like tunnelling between branches, on forces from r²SCAN+U", "program": "The DFT code, phono3py 4.13 and FourPhonon 1.3, with our own scripts for the force constants", "known_error": "In our test of r²SCAN near 300 K on 7 crystals with such strongly damped phonons, it was typically a factor of 1.4 from the measured value, and mostly too low. None of those was a metal or a magnet, or held hydrogen."}, "notes": ["The conductivity is a mean over directions, for the perfect lattice as it is at 0 K, whether or not that survives to this temperature.", "The force constants were fitted to the forces in 40 randomly displaced supercells, with Born charges found by perturbation theory with PBEsol+U, on the crystal as relaxed in that, with a U of 3.5 eV on Fe.", "The forces are those of the antiferromagnetic state that was calculated, at 0 K. Heat that the spins carry is left out, and so is their scattering of phonons. That scattering would lower the lattice's part, above all where the spins are disordered. In our test at 300 K, MnF₂, MnO and MnTe, and NiO and Fe₂O₃ with a U, came out at 0.7 to 1.4 times their measured conductivities, but Cr₂O₃ at 3.4 times.", "The strongest bonds set the cubic forces' share, which says little of a loosely held atom.", "The carriers' medians are weighted by the heat that each mode carries, and that of the free path needn't be the product of the other two. These medians follow whichever modes still carry the heat, so more scattering can raise them.", "Branches are counted from the lowest at each wavevector.", "The phonons' mesh has 125 wavevectors, and a listed mode's share of the heat is that of all its equivalent wavevectors together. The modes nearest Γ also stand for the longer waves that the mesh misses, so their shares, and those of the lowest frequencies, depend on the mesh. The four-phonon rates are sampled at random, so the lifetime and share of a mode that is scattered mostly that way can be far off.", "Tunnelling between branches is in the conductivity, and is left out of the shares of the heat and of the medians.", "The grains' walls are taken to scatter every phonon.", "An element's sites are numbered in the order in which the structure lists them.", "The heat capacity and the diffusivity too are the vibrations' alone.", "Wavevectors q are in the reciprocal axes of the conventional cell.", "The remaining notes are on the crystal's structure and ground state.", "In our tests on oxides, the gap in r²SCAN with a U missed measured ones by 0.5 eV on average, and was about as often too wide as too narrow.", "r²SCAN+U can choose the wrong magnetic order, or give one to a crystal that really has none."], "caution": "Some of these results are doubtful; see the notes after them.", "values": {"conductivity_W_per_m_K": 2.8, "conductivity_by_axis_W_per_m_K": null, "isotopically_pure_conductivity_W_per_m_K": 2.8, "conductivity_in_100_nm_grains_W_per_m_K": 2.3, "frequency_below_which_heat_is_carried_in_100_nm_grains_cm-1": {"50%": 69, "90%": 263}, "percent_of_heat_by_the_lowest_three_branches_in_100_nm_grains": 69, "lattice_thermal_diffusivity_mm2_per_s": 0.93, "isochoric_heat_capacity_MJ_per_m3_K": 3.01, "heat_carriers": {"median_free_path_nm": 22, "median_speed_km_per_s": 3.9, "median_lifetime_ps": 6.2, "percent_of_heat_capacity_that_carries_half_the_heat": 0.37}, "frequency_below_which_heat_is_carried_cm-1": {"50%": 62, "90%": 190}, "percent_of_heat_by_frequency_cm-1": {"0 to 50": 23, "50 to 100": 55, "100 to 150": 7, "150 to 200": 5, "200 to 250": 2, "250 to 300": 1, "300 to 350": 0, "350 to 400": 1, "400 to 450": 1, "over 450": 5}, "percent_of_heat_by_branch": {"1": 18, "2": 37, "3": 21, "4": 1, "5": 2, "6": 1, "7 to 108": 19}, "modes_that_carry_the_most_heat": [{"branch": 2, "at": "q = (1/5, 0, 0)", "equivalent_wavevectors": 6, "frequency_cm-1": 45, "speed_km_per_s": 4.7, "lifetime_ps": 19, "percent_of_heat": 17.5}, {"branch": 2, "at": "q = (1/5, 0, 1/5)", "equivalent_wavevectors": 12, "frequency_cm-1": 54, "speed_km_per_s": 3.9, "lifetime_ps": 12, "percent_of_heat": 13.2}, {"branch": 1, "at": "q = (1/5, 0, 1/5)", "equivalent_wavevectors": 12, "frequency_cm-1": 52, "speed_km_per_s": 4.0, "lifetime_ps": 6.5, "percent_of_heat": 7.7}, {"branch": 3, "at": "q = (0, 0, 1/5)", "equivalent_wavevectors": 2, "frequency_cm-1": 63, "speed_km_per_s": 6.8, "lifetime_ps": 10, "percent_of_heat": 6.7}, {"branch": 3, "at": "q = (1/5, 0, 0)", "equivalent_wavevectors": 6, "frequency_cm-1": 64, "speed_km_per_s": 6.4, "lifetime_ps": 3.4, "percent_of_heat": 5.8}, {"branch": 3, "at": "q = (1/5, 0, 1/5)", "equivalent_wavevectors": 12, "frequency_cm-1": 79, "speed_km_per_s": 5.3, "lifetime_ps": 2.3, "percent_of_heat": 4.7}, {"branch": 3, "at": "q = (2/5, 0, 0)", "equivalent_wavevectors": 6, "frequency_cm-1": 88, "speed_km_per_s": 4.0, "lifetime_ps": 4.9, "percent_of_heat": 2.2}, {"branch": 1, "at": "q = (1/5, 1/5, 1/5)", "equivalent_wavevectors": 12, "frequency_cm-1": 69, "speed_km_per_s": 4.0, "lifetime_ps": 2.3, "percent_of_heat": 2.2}], "heat_capacity_weighted_anharmonic_linewidth_percent_of_frequency": 5.0, "that_linewidth_without_four_phonon_scattering_percent": 3.3, "cubic_forces_at_classical_thermal_displacements_percent_of_harmonic": 18, "four_phonon_percent_of_heat_carrying_phonons_scattering": 27, "tunnelling_percent_of_conductivity": 27}, "structure": {"cell": {"a": 8.037, "c": 7.44}, "sites": [["Fe", "4f", "1/3", "2/3", 0.0485], ["B", "2a", 0, 0, 0.25], ["P", "6h", 0.3601, 0.0452, 0.25], ["O", "6h", 0.0577, 0.1903, 0.25], ["O", "6h", 0.1251, 0.5219, 0.25], ["O", "12i", 0.1629, 0.7298, 0.5798]], "relaxed_in": "r²SCAN+U (U = 2.5 eV on Fe)", "starting_structure": "a measured one from the Crystallography Open Database"}, "ground_state": {"method": "r²SCAN+U", "program": "dft", "energy_above_hull_meV_per_atom": 0, "magnetic_order": "antiferromagnetic"}, "notes_on_the_results": {"notes": ["The values by direction aren't settled, since the mesh of phonons is too coarse for them.", "The conductivity would be 37% higher without four-phonon scattering, and unchanged in the relaxation-time approximation.", "Our own correction for the longest sound waves, which phono3py's mesh samples poorly, gives 17% of the conductivity.", "Tunnelling isn't calculated again for the mean values without four-phonon scattering, with one isotope of each element and in grains, but is held at 0.75 W/(m K).", "By the fitted force constants, the lowest optical mode at Γ is 83 cm⁻¹, with 72% of its kinetic energy on O (54% on O3) and 21% on Fe; and the lowest mode of the waves that double the cell, at M, is 55 cm⁻¹, moving the atoms mostly along c, with 50% of its kinetic energy on O (26% on O3 and 14% on O1), 30% on Fe and 20% on P.", "At 600 K its phonons are strongly damped. Heat then also shifts their frequencies, which is left out, and can change the value by a third or more.", "A separate calculation of its harmonic spectrum, by frozen waves, found no imaginary mode at its own wavevectors."]}, "run_times": {"this_property": ["Drawing of randomly displaced supercells: 3 s on 4 vCPUs (AMD EPYC).", "r²SCAN+U single point, 44 runs (spin-polarised): from 23 s (144 atoms, 2 k-points) to 1.9 min (180 atoms, 6 k-points) on 16 vCPUs, summing to 38 min.", "PBEsol+U single point (36 atoms, 3×3×3 k-mesh, spin-polarised): 22 s on 4 vCPUs (AMD EPYC).", "PBEsol+U single point (36 atoms, 5×5×5 k-mesh, spin-polarised): 19 s on 16 vCPUs (AMD EPYC).", "PBEsol+U relaxation (36 atoms, 3×3×3 k-mesh, spin-polarised, 7 steps): 19 s on 16 vCPUs (AMD EPYC).", "PBEsol+U single point with band energies, 2 runs (36 atoms, 5×5×5 k-mesh, spin-polarised): 23 s (bands at 36 k-points) and 32 s (bands at 52 k-points) on 16 vCPUs (AMD EPYC).", "PBEsol+U DFPT permittivity and Born charges with their ground state (36 atoms, 4×4×4 k-mesh, 4×4×4 k-mesh for the field's response in a reduced basis, spin-polarised): 8.2 min on 32 vCPUs (Intel Xeon).", "phono3py and FourPhonon, phonon Boltzmann transport with three-phonon scattering and randomly sampled four-phonon processes, after a fit of force constants to given forces (36 atoms, 125 three-phonon q-points): 3.4 min on 16 vCPUs (AMD EPYC).", "Together these used 16 vCPU-hours."]}}